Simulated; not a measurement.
{"formula": "Sc3MnGa3Ge2", "space_group": "P-62m", "property": "orbital make-up of the electronic states", "method": {"name": "r²SCAN, with Löwdin's projections of the states", "program": "our DFT code", "known_error": "In our tests on 61 crystals, our DFT code and VASP agreed within 0.05 eV on a centre and 1 point on a share nine times in ten, but another choice of orbitals often changes a share by 10 to 60% of itself, and typically moves a centre by 0.1 eV, or by 0.3 for an early metal's d and 0.7 for a metal's p."}, "notes": ["Our DFT code projects the states on free atoms' orbitals, made orthogonal by Löwdin's method, and our own script averages over energy, so counts and shares are approximate.", "A shell's centre is the mean energy of the middle 80% of its filled states, over all its element's atoms, and its marks are the means around their 10% and 90% points. Its count includes its share of the bonds, so a formally empty shell has one too.", "Energies are from the Fermi level, and states are counted down to −12 eV, or −17 for Sc 3d, Ga 4s, Ga 4p, Ge 4s and Ge 4p. A shell may have gaps between its marks, so its centre is a mean and needn't be a level. Weight in a distant band can pull a mark far out, and the centre too.", "Densities of states are of both spins, and are converged to about 5%, except beside narrow peaks and in dips. Those at the Fermi level are averaged over about 0.1 eV, so beside a steep edge they take in its tail.", "The rest of the states lies in shells that aren't named, such as most elements' outer s, or in no orbital, as between the atoms. Most metals' empty p shells aren't projected on, so their neighbours' counts and shares take in part of that weight.", "The d shell of Sc is wide enough to take in part of the neighbours' states, so its weight in the filled states and at the Fermi level can be too high.", "The remaining notes are on the crystal's structure and ground state.", "r²SCAN can give a metal moments that are too large, or that the real one lacks, and can choose the wrong order."], "values": {"filled_shells": {"Sc 3d": {"electrons_per_atom": 1.9, "centre_eV": -2.2, "lower_mark_eV": -6.5, "upper_mark_eV": -0.3}, "Mn 3d": {"electrons_per_atom": 5.8, "centre_eV": -2.61, "lower_mark_eV": -4.0, "upper_mark_eV": -0.8}, "Ga 4s": {"electrons_per_atom": 1.1, "centre_eV": -7.09, "lower_mark_eV": -10.5, "upper_mark_eV": -2.5}, "Ga 4p": {"electrons_per_atom": 2.4, "centre_eV": -3.77, "lower_mark_eV": -8.9, "upper_mark_eV": -1.2}, "Ge 4s": {"electrons_per_atom": 1.3, "centre_eV": -9.26, "lower_mark_eV": -11.1, "upper_mark_eV": -4.5}, "Ge 4p": {"electrons_per_atom": 3.1, "centre_eV": -3.37, "lower_mark_eV": -7.0, "upper_mark_eV": -1.3}}, "states_at_the_fermi_level_per_eV_per_atom": 0.52, "mean_states_per_eV_per_atom_in_ranges_from_the_fermi_level": {"−1.5 to 0 eV": 0.42, "−0.3 to 0 eV": 0.41, "0 to 0.3 eV": 0.3, "0 to 1.5 eV": 0.7}, "shares_at_the_fermi_level_percent": {"Sc 3d": 48, "Mn 3d": 25, "Ga 4p": 9, "Ge 4p": 8, "Ga 4s": 1, "Ge 4s": 1, "the rest": 7}, "states_at_the_fermi_level_per_eV_per_atom_of_its_element": {"Sc 3d": 0.75, "Mn 3d": 1.17, "Ga 4s": 0.023, "Ga 4p": 0.14, "Ge 4s": 0.013, "Ge 4p": 0.18}}, "structure": {"cell": {"a": 6.739, "c": 3.965}, "sites": [["Sc", "3f", 0.4153, 0, 0], ["Mn", "1a", 0, 0, 0], ["Ga", "3g", 0.7585, 0, 0.5], ["Ge", "2d", "1/3", "2/3", 0.5]], "relaxed_in": "r²SCAN", "starting_structure": "a calculated one from the Alexandria database"}, "ground_state": {"method": "r²SCAN", "program": "our DFT code", "energy_above_hull_meV_per_atom": 25, "magnetic_order": "antiferromagnetic"}, "notes_on_the_results": {"notes": ["Within 1.5 eV of the Fermi level the density of states, per eV and atom and averaged over about 0.1 eV, is highest (1.04) at +1.05 eV. Within 1.5 eV of the Fermi level it is lowest (0.17) at +0.30 eV."]}, "run_times": {"this_property": ["Our DFT code, r²SCAN single point with density of states (18 atoms, 180 k-points, 1,089-point k-mesh for the density of states, spin-polarised): 1.7 min on 16 vCPUs (AMD EPYC)."]}}